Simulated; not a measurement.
{"formula": "AlTi4N3", "space_group": "P6_3/mmc", "property": "the elastic constants, and the bulk, shear and Young's moduli", "method": {"name": "small strains, starting from the crystal as relaxed in r²SCAN+rVV10", "program": "our DFT code", "run_in": "r²SCAN+rVV10", "as_run": ["Our DFT code strained the relaxed crystal, in r²SCAN+rVV10."], "in_general": "The cell is strained slightly along each independent direction, its atoms are relaxed, and the elastic constants are read from the stresses, in the ground state's own method and magnetic order. The moduli are Hill's means for a dense polycrystal at 0 K. They say how a perfect crystal gives at first, and nothing of when it yields or breaks. Our DFT code, VASP or ABINIT gives the forces and stresses, and our own scripts fit the constants to them. Outside our DFT code they also relax the atoms, and they correct VASP's stress for its cutoff."}, "notes": ["Our DFT code strained the relaxed crystal, in r²SCAN+rVV10."], "values": {"bulk_modulus_in_GPa": 216, "shear_modulus_in_GPa": 166, "Young's_modulus_in_GPa": 397}, "structure": {"cell": {"a": 2.974, "c": 23.366}, "sites": [["Al", "2c", "1/3", "2/3", 0.25], ["Ti", "4e", 0, 0, 0.1544], ["Ti", "4f", "1/3", "2/3", 0.0539], ["N", "2a", 0, 0, 0], ["N", "4f", "1/3", "2/3", 0.6052]], "relaxed_in": "r²SCAN+rVV10", "starting_structure": "a measured one from the Crystallography Open Database"}, "notes_on_the_results": {"notes": ["Elastic constants in GPa (atoms relaxed under strains of about 2%, x along a and y in the plane of a and b): C₁₁ = 443, C₁₂ = 109, C₁₃ = 110, C₃₃ = 400, C₄₄ = 174.", "A polycrystal, by Hill's mean: bulk modulus 216 GPa, shear modulus 166 GPa, Young's modulus 397 GPa, Poisson's ratio 0.19."]}, "run_times": {"this_calculation": ["Our DFT code, r²SCAN+rVV10 relaxation in a fixed cell for the elastic constants, 4 runs (16 atoms, 1,587 k-points, 5 steps): 37 s to 4.2 min each on 16 vCPUs, summing to 7.7 min."]}}